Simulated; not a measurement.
{"material": "amorphous SiO₂/largely crystalline HfO₂ with an oxide layer of 50% Sn and 50% Zr", "family": "dipole layers between amorphous silica and largely crystalline hafnia", "design": {"dopant": "Zr", "codopant": "Sn", "share": 50}, "added_cations_1e14_per_cm2": {"Sn": 3.63, "Zr": 3.63}, "method": "Learned potentials made this structure. NEP89 quenched the two films, and PET-MAD relaxed them, and then, with every mass set to 25 u, melted the middle of the stack at 5000 K, held it at 3200 K for 4.5 ps, cooled it to 1400 K in 9 ps and then to 100 K, and relaxed it. r²SCAN at 500 eV (PAW, Γ point, dipole correction) then relaxed it for up to 12 steps, towards 0.12 eV/Å. Atoms tagged 0 stayed where the potentials put them, and those tagged 2 moved as one body. The undoped stacks' and crystalline oxides' values were calculated beforehand in the DFT code, with the same PAW files. A threshold shift is the vacuum step of a blank, which is the same stack with a layer of HfO₂, less this stack's.", "check_against_measurements": "This method missed its check: for six elements, differences between mean shifts were 0.32 V off, where 0.25 was allowed and predicting no change gives 0.44. That supports a large change's direction, and not its size. The other quantities are unchecked. No measured shift was compared for Sn. No measured shift was compared for Zr.", "limits": "There is no silicon channel, gate metal or fixed charge, and the layer was put at the interface by hand. The potentials have no explicit long-range electrostatics. PET-MAD's energies favour large dipoles more than r²SCAN's do, so it probably exaggerates differences between layers. The slab's free faces can set its gap. The melt's height is fixed by an assumed volume for each oxide, which the added thickness mostly repeats.", "note": "This is one small glass. Its step scatters from glass to glass by 0.6 to 1.2 V, depending on the layer, so only the mean of many is a prediction. A state's shares are as the DFT code divides it among the atoms, and another division would give other shares.", "zero_of_the_shifts": "The blank only adds HfO₂ to HfO₂, which should shift nothing, yet its vacuum step lies 0.26 ± 0.05 V from that of the stack with no layer, for an unknown cause. So the zero of these shifts is unsure by about that much, and those from the blank were mostly more negative than the measured ones. This layer's mean shift is negative from the blank and positive from the stack with no layer, so the calculation doesn't show which way it moves a threshold.", "threshold_shift_of_all_cells_V": {"mean": -0.092, "standard_error": 0.066, "cells": 121, "mean_from_the_stack_with_no_layer": 0.193}, "r2SCAN": {"vacuum_step_hafnia_less_silica_eV": -0.629, "slab_gap_eV": 3.171, "highest_filled_state_shares": {"Si": 0.0, "O": 0.96, "Hf": 0.03, "Sn": 0.0, "Zr": 0.0}, "lowest_empty_state_shares": {"Si": 0.04, "O": 0.6, "Hf": 0.04, "Sn": 0.32, "Zr": 0.01}, "threshold_shift_V": -1.346, "largest_force_left_eV_per_angstrom": 0.095, "dopants": {"Sn": {"effective_coordination_number": 4.91, "oxygen_bond_angstrom": 2.023, "share_of_its_oxygens_on_Si": 0.44, "share_of_its_oxygens_on_Hf": 0.56}, "Zr": {"effective_coordination_number": 5.02, "oxygen_bond_angstrom": 2.064, "share_of_its_oxygens_on_Si": 0.52, "share_of_its_oxygens_on_Hf": 0.57}}, "Si_O_Si_bridges": 39, "oxygens_on_one_Si": 18, "O_O_bonds": 0}, "structure_from_the_learned_potentials": {"cell_angstrom": [10.5, 10.5, 30.0], "elements": "Si Si O O O Si O Si Si O O Si O O Si O O O O O O Si O O Si Si Si Si O O O Si O O O O Si O Si O O O O O Si O O O Si O O Si O Si O O Si O O O Si O Si O O O O O Si O Si O O O O Hf O Hf O Hf O O Hf O Hf Hf O O Hf O O O Hf O Hf O Hf O O O Hf O Hf O Hf Hf O Hf O O O O O O O O O O O O Hf O O O O Hf Hf O O Hf O O O Hf Hf Hf O Hf O O Hf O O O Sn O O O O O O O O O Zr O O O O Sn Zr Sn O Zr O O Zr Sn", "tags": "011011000100011110110110101111011001110111111100100100111010000011000100212111112222122221121212211111221112212111212121221212121222212221112211111111111111111111111111", "positions_angstrom": [[5.265, 9.789, 6.54], [7.51, 5.776, 9.589], [2.048, 9.824, 20.777], [4.364, 3.748, 6.945], [8.626, 5.353, 10.684], [0.516, 6.016, 12.694], [2.082, 4.79, 7.596], [4.171, 7.804, 8.554], [0.012, 1.104, 7.267], [5.859, 9.499, 11.236], [4.382, 6.175, 8.273], [0.307, 8.926, 6.276], [2.952, 1.602, 7.75], [6.355, 9.666, 14.15], [10.213, 8.617, 11.466], [7.902, 5.217, 15.322], [4.832, 4.884, 12.206], [5.263, 8.869, 7.918], [9.552, 2.954, 11.228], [3.441, 3.451, 14.064], [6.665, 4.502, 9.066], [4.438, 8.811, 11.415], [1.798, 2.941, 9.465], [0.81, 10.486, 6.379], [0.114, 4.013, 16.212], [8.231, 9.89, 6.513], [0.323, 9.631, 17.141], [5.711, 6.199, 11.931], [1.746, 5.763, 13.688], [0.662, 9.927, 11.475], [0.596, 0.721, 8.766], [8.156, 2.181, 11.118], [9.559, 5.968, 13.407], [3.448, 6.298, 5.905], [4.139, 8.991, 5.614], [6.953, 6.3, 12.941], [2.068, 0.136, 11.863], [7.875, 1.973, 9.486], [2.056, 1.378, 9.084], [3.303, 9.602, 12.22], [9.453, 8.324, 10.053], [0.181, 10.05, 18.73], [6.335, 6.563, 10.468], [4.548, 5.804, 14.613], [9.944, 4.393, 10.619], [1.906, 1.09, 13.162], [1.498, 8.148, 5.485], [10.365, 4.466, 9.072], [8.116, 6.229, 14.029], [6.758, 9.815, 5.854], [2.825, 8.132, 7.695], [6.573, 2.987, 9.612], [8.307, 6.558, 8.365], [2.994, 7.885, 6.088], [3.863, 8.159, 10.071], [2.65, 0.723, 10.433], [4.743, 4.372, 13.805], [8.932, 0.849, 6.904], [6.558, 1.396, 18.556], [9.318, 9.075, 5.587], [3.603, 5.219, 7.165], [0.397, 2.699, 7.157], [4.455, 2.186, 7.552], [5.073, 0.924, 6.715], [6.744, 3.052, 11.25], [0.626, 4.87, 11.574], [5.297, 2.321, 8.951], [10.45, 8.149, 7.694], [1.056, 3.74, 8.266], [4.643, 7.442, 12.382], [9.045, 8.014, 8.524], [8.076, 9.159, 7.946], [2.155, 5.67, 24.455], [1.764, 8.531, 14.175], [9.151, 5.67, 24.452], [6.03, 8.377, 15.613], [6.118, 3.656, 14.149], [4.029, 5.948, 20.344], [8.476, 6.588, 18.699], [7.234, 0.56, 20.316], [9.144, 2.86, 24.511], [2.15, 0.419, 24.461], [0.402, 1.711, 24.089], [0.406, 0.458, 22.506], [0.36, 0.799, 20.388], [9.157, 9.549, 22.992], [9.156, 0.421, 24.463], [0.401, 3.184, 22.703], [3.903, 6.96, 24.088], [0.428, 2.148, 18.868], [3.872, 9.831, 18.876], [5.652, 8.109, 24.515], [7.536, 5.786, 20.401], [5.648, 0.419, 24.448], [5.329, 1.237, 16.905], [7.411, 0.452, 22.505], [2.154, 4.297, 22.984], [9.156, 7.116, 20.941], [3.928, 4.53, 18.936], [7.963, 7.59, 14.921], [5.582, 3.269, 19.182], [5.57, 9.759, 20.774], [9.148, 4.295, 22.986], [7.389, 5.706, 22.505], [0.479, 5.955, 20.447], [3.9, 0.712, 20.362], [3.919, 1.994, 18.597], [5.646, 4.299, 22.988], [2.155, 2.862, 24.512], [5.927, 7.024, 20.176], [2.153, 8.112, 24.514], [0.24, 3.379, 14.708], [2.191, 1.85, 20.535], [5.57, 1.877, 20.738], [7.407, 8.43, 22.703], [1.777, 8.807, 17.168], [5.648, 5.667, 24.466], [9.247, 9.88, 20.898], [3.891, 0.45, 22.5], [9.26, 4.529, 20.847], [5.654, 9.541, 22.984], [5.645, 2.86, 24.512], [2.307, 7.043, 20.719], [3.904, 8.426, 22.695], [1.569, 3.414, 16.77], [3.898, 1.71, 24.081], [9.242, 8.453, 19.44], [3.9, 3.174, 22.687], [5.682, 4.599, 20.854], [7.402, 6.959, 24.09], [0.406, 8.43, 22.693], [0.407, 5.707, 22.501], [7.395, 3.18, 22.693], [2.308, 8.456, 19.242], [0.406, 6.963, 24.083], [2.154, 9.548, 22.986], [3.907, 5.703, 22.504], [5.588, 8.567, 18.829], [6.599, 7.375, 17.231], [10.328, 5.611, 16.342], [7.398, 1.713, 24.084], [9.158, 8.11, 24.515], [5.682, 3.353, 17.052], [0.683, 7.391, 11.86], [9.306, 3.37, 19.042], [7.474, 9.393, 19.079], [3.892, 7.31, 18.755], [6.881, 1.441, 15.702], [8.907, 1.782, 20.257], [9.18, 3.341, 16.903], [0.426, 4.662, 18.877], [2.14, 4.539, 20.798], [8.171, 1.002, 12.164], [4.04, 8.313, 15.381], [1.995, 2.377, 14.761], [7.447, 4.175, 19.014], [8.988, 8.72, 12.504], [3.462, 0.979, 15.745], [9.533, 8.635, 17.05], [3.124, 7.078, 14.06], [8.719, 6.752, 16.762], [2.537, 9.744, 15.504], [0.702, 0.21, 15.992], [2.154, 3.33, 19.02], [0.51, 7.486, 19.082], [5.644, 9.733, 16.977], [7.346, 9.792, 12.543], [7.236, 3.359, 15.785]]}, "structure_after_r2SCAN": {"cell_angstrom": [10.5, 10.5, 30.0], "elements": "Si Si O O O Si O Si Si O O Si O O Si O O O O O O Si O O Si Si Si Si O O O Si O O O O Si O Si O O O O O Si O O O Si O O Si O Si O O Si O O O Si O Si O O O O O Si O Si O O O O Hf O Hf O Hf O O Hf O Hf Hf O O Hf O O O Hf O Hf O Hf O O O Hf O Hf O Hf Hf O Hf O O O O O O O O O O O O Hf O O O O Hf Hf O O Hf O O O Hf Hf Hf O Hf O O Hf O O O Sn O O O O O O O O O Zr O O O O Sn Zr Sn O Zr O O Zr Sn", "tags": "011011000100011110110110101111011001110111111100100100111010000011000100212111112222122221121212211111221112212111212121221212121222212221112211111111111111111111111111", "positions_angstrom": [[5.265, 9.789, 6.54], [7.562, 5.745, 9.612], [2.652, 9.818, 20.912], [4.364, 3.748, 6.945], [8.68, 5.311, 10.705], [0.765, 5.991, 12.632], [2.082, 4.79, 7.596], [4.171, 7.804, 8.554], [0.012, 1.104, 7.267], [5.968, 9.346, 11.259], [4.382, 6.175, 8.273], [0.307, 8.926, 6.276], [2.952, 1.602, 7.75], [6.694, 9.668, 14.192], [10.343, 8.568, 11.439], [8.293, 5.232, 15.409], [5.176, 4.795, 12.349], [5.263, 8.869, 7.918], [9.615, 2.913, 11.193], [3.799, 3.222, 14.107], [6.665, 4.502, 9.066], [4.536, 8.686, 11.445], [1.798, 2.938, 9.462], [0.81, 10.486, 6.379], [0.604, 3.972, 16.325], [8.231, 9.89, 6.513], [0.901, 9.625, 17.264], [5.949, 6.167, 12.08], [2.057, 5.742, 13.537], [0.776, 9.888, 11.5], [0.596, 0.721, 8.766], [8.262, 2.091, 10.952], [9.835, 5.933, 13.411], [3.448, 6.298, 5.905], [4.139, 8.991, 5.614], [7.166, 6.414, 13.127], [2.195, 0.092, 11.866], [7.966, 2.056, 9.309], [2.056, 1.378, 9.084], [3.42, 9.543, 12.191], [9.494, 8.333, 10.05], [0.752, 10.058, 18.841], [6.472, 6.532, 10.583], [4.761, 5.582, 14.776], [10.008, 4.366, 10.633], [2.116, 1.017, 13.19], [1.498, 8.148, 5.485], [10.365, 4.466, 9.072], [8.447, 6.261, 14.114], [6.758, 9.815, 5.854], [2.825, 8.132, 7.695], [6.61, 2.97, 9.566], [8.307, 6.558, 8.365], [2.994, 7.885, 6.088], [3.93, 8.068, 10.097], [2.689, 0.716, 10.414], [5.063, 4.207, 13.918], [8.932, 0.849, 6.904], [7.12, 1.36, 18.69], [9.318, 9.075, 5.587], [3.603, 5.219, 7.165], [0.397, 2.699, 7.157], [4.455, 2.186, 7.552], [5.073, 0.924, 6.715], [6.823, 2.89, 11.196], [0.736, 4.819, 11.534], [5.297, 2.321, 8.951], [10.45, 8.149, 7.694], [1.056, 3.74, 8.266], [4.778, 7.344, 12.455], [9.045, 8.014, 8.524], [8.076, 9.159, 7.946], [2.776, 5.656, 24.601], [2.194, 8.423, 14.392], [9.771, 5.656, 24.597], [6.538, 8.409, 15.724], [6.491, 3.6, 14.272], [4.642, 5.936, 20.493], [9.049, 6.581, 18.797], [7.84, 0.542, 20.453], [9.764, 2.846, 24.657], [2.77, 0.405, 24.607], [1.022, 1.697, 24.235], [1.026, 0.444, 22.651], [0.965, 0.776, 20.534], [9.778, 9.535, 23.137], [9.776, 0.407, 24.609], [1.022, 3.17, 22.849], [4.523, 6.945, 24.233], [1.015, 2.144, 19.028], [4.487, 9.822, 19.025], [6.273, 8.095, 24.66], [8.144, 5.78, 20.545], [6.269, 0.405, 24.593], [5.841, 1.227, 17.083], [8.031, 0.438, 22.651], [2.774, 4.283, 23.13], [9.753, 7.095, 21.056], [4.526, 4.517, 19.094], [8.429, 7.61, 15.03], [6.185, 3.269, 19.331], [6.184, 9.753, 20.921], [9.769, 4.281, 23.131], [8.009, 5.692, 22.651], [1.096, 5.946, 20.593], [4.512, 0.699, 20.518], [4.517, 1.982, 18.716], [6.266, 4.285, 23.134], [2.776, 2.848, 24.658], [6.54, 7.016, 20.313], [2.773, 8.098, 24.659], [0.662, 3.287, 14.833], [2.804, 1.842, 20.656], [6.176, 1.873, 20.878], [8.028, 8.416, 22.848], [2.364, 8.809, 17.32], [6.268, 5.653, 24.612], [9.871, 9.859, 21.031], [4.511, 0.436, 22.646], [9.875, 4.514, 20.98], [6.274, 9.527, 23.13], [6.266, 2.846, 24.658], [2.924, 7.036, 20.87], [4.524, 8.412, 22.84], [2.056, 3.362, 16.857], [4.518, 1.696, 24.227], [9.842, 8.438, 19.562], [4.52, 3.16, 22.832], [6.292, 4.597, 21.0], [8.023, 6.945, 24.235], [1.026, 8.416, 22.838], [1.028, 5.693, 22.646], [8.016, 3.166, 22.838], [2.92, 8.44, 19.395], [1.026, 6.949, 24.229], [2.775, 9.534, 23.132], [4.528, 5.689, 22.649], [6.194, 8.547, 18.966], [7.136, 7.384, 17.338], [10.831, 5.579, 16.386], [8.019, 1.699, 24.229], [9.778, 8.095, 24.661], [6.223, 3.364, 17.207], [0.853, 7.354, 11.765], [9.903, 3.366, 19.188], [8.074, 9.381, 19.208], [4.498, 7.296, 18.903], [7.381, 1.44, 15.827], [9.497, 1.769, 20.385], [9.688, 3.352, 17.057], [1.024, 4.666, 19.006], [2.737, 4.524, 20.933], [8.358, 0.782, 11.82], [4.563, 8.176, 15.437], [2.334, 2.186, 14.874], [8.044, 4.154, 19.178], [9.162, 8.591, 12.534], [3.981, 0.889, 15.849], [10.131, 8.603, 17.161], [3.451, 6.919, 14.216], [9.246, 6.751, 16.861], [3.12, 9.637, 15.628], [1.281, 0.187, 16.09], [2.746, 3.319, 19.161], [1.119, 7.488, 19.242], [6.166, 9.732, 17.086], [7.519, 9.666, 12.488], [7.691, 3.359, 15.868]]}, "run_times": ["melt and quench of 2 cells with the learned potential PET-MAD, 64 runs (168 atoms): 2,034 to 7,077 s each on 4 vCPUs (AMD EPYC, Intel Xeon).", "r²SCAN relaxation, 127 runs (168 atoms): 129 to 1,223 s each on 16 vCPUs (AMD EPYC, Intel Xeon).", "HSE06 single point, 4 runs (168 atoms): 592 to 696 s each on 16 vCPUs (AMD EPYC, Intel Xeon)."]}